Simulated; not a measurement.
{"film": "amorphous In–Y oxide (In:Y = 5:1)", "defect": "one H in an oxygen vacancy", "series": "Single H atoms in oxygen vacancies in amorphous In–Y oxide (In:Y = 5:1), from site to site", "method": "Plane-wave PAW DFT in our DFT code, at the one k-point (¼, ¼, ¼) and at the film's own fixed lattice. r²SCAN found the structures, with the middle of a smooth cutoff at 330 eV in the searches and then at 540 eV. HSE06, DD-PBE0 and HISS are single points at those structures, at 510 eV. DD-PBE0 has 1/ε∞ = 0.248 of exact exchange, by the film's calculated ε∞, and HISS is a double range-separated hybrid. An even number of electrons was relaxed without spin, and then tested for a lower magnetic state in r²SCAN, but in the hybrids only at saddles with a narrow gap. \"HSE06, relaxed\" is no single point, but has each structure converged again in HSE06. At each charge DFT relaxed starting structures about the site, and for a full shell that stayed there a learned potential proposed more. The lowest form at the site was taken, which needn't be the lowest in the cell. Where hops were searched, it then settled, step by step, into any lower minimum that it reaches with its electrons kept, either over less than 0.2 eV or, if that minimum is no hop away, by a way no higher than its lowest hop. Values are for the settled form unless they say otherwise. Only forms with the H on metal were searched, and a hydroxyl beside trapped electrons may lie lower, as one did by 1.1 eV in r²SCAN in a cell of amorphous SnO₂. Further electrons count as the defect's if a metal within 4.2 Å of the H has a good share of them, so their trap may be a new bond beside it. Some starts at −1 moved metals, an O or the H by 1 to 3 Å to make room for one, and how fast such a form arises is unknown. The learned potential followed up only the first round of those starts, and only where that gave a new or lower form. A formation energy has the Fermi level at the conduction edge, counts O from ½O₂ and H from ½H₂ at rest, and has Kumagai and Oba's correction for a charge's images. A level (q/q′) is the Fermi level at which those charges tie. Levels are counted from the same method's conduction edge in the perfect cell, with its atoms at rest, so a negative one is in the gap and a positive one in the band. That edge is at Γ, from a 2×2×2 mesh. Electrons that spread over more than a quarter of the atoms are the band's, and give no value. Atoms' shares and charges, lengths and harmonic wavenumbers are r²SCAN's. A free energy adds the ideal gas and three modes for each atom that comes or goes, and no other change in the film's vibrations or edges. To see whether the glass itself had relaxed, each full shell's form was undone, with any missing O put back in the best of up to 25 holes. A form one hop away wasn't, and may include such a gain. It's the end of one of the lowest few hops, and others may end lower. A metal counts as bonded to O and to H within 2.65 and 2.45 Å for In and 2.95 and 2.7 Å for Y. A bond to O is broken or made if it passes that by 0.15 Å on both sides. Coordinates are in Å from the O, the vacant site, the H or the middle of two H.", "film's_making": "The film is modelled by 6 cubic and periodic cells of 150 atoms, with no surface and no hydrogen of their own. They're fully oxidised (In at +3, Y at +3), so no cation dopes them, and they have no carriers. A learned potential cooled each from a melt, at 30 K/ps from 1,900 to 700 K, at no pressure. Its cations began mixed at random, and cells so small can't show whether they would separate. 2 more of this film's cells were dropped for beginning to crystallise. r²SCAN relaxed the cells to zero pressure, though a cube keeps a shear stress, mostly of 1 to 2 GPa, and aged them: it put a vacancy (neutral, and +2) or a proton at each O, or a hydride beside each metal atom, relaxed, undid that and relaxed again, and kept forms that were over 0.04 eV lower with no O–O or metal–metal bond. A wider search can still find lower ones. A sputtered or ALD film isn't made so, and its structure may differ.", "known_errors": "A random sample of defects was repeated, across some tens of amorphous oxides of In or Sn with various other cations. At the same structures, 34 r²SCAN levels differed in VASP by 0.03 eV, and 70 formation energies by 0.05 (root mean squares; 2 and 4% of the gap). From each method's conduction edge, 136 levels lay on average 0.53 eV higher in r²SCAN than in the RPA with G₀W₀'s edge, and 0.38 higher in HSE06 (20 and 14% of G₀W₀'s gap). DD-PBE0's and HISS's differed from the RPA's by 2 and 4% of it (root mean squares), though their gaps are 19 and 23% wider. None of those was a one-electron level, or that of a hydroxyl's own search. The following tests are of the same methods in amorphous In–Ga–Zn oxides, and not in this film. At 34 sites r²SCAN's search was repeated with twice the effort and another seed. Of their 60 forms, 49 kept their energy within 0.05 eV. Seven came out lower, by up to 0.4 eV (about 30% of r²SCAN's gap), and four higher, by up to 0.75. Forms in five compositions were relaxed again in cells eight times as large, in r²SCAN at the lower cutoff and with no new search. Some bare vacancies then gave their electrons to the band, and fell by 0.4 to 1.5 eV (30% of r²SCAN's gap or more), so the small cell can hold forms that a film wouldn't. They were all three neutral ones whose filled level lay within 0.3 eV of the conduction edge, three of 13 from there to 0.7, and seven of nine at +1 within 0.6, but none of 13 deeper forms. With electrons kept at the defect, 39 levels moved by 0.05 eV (root mean square; 4% of that gap), and 81 formation energies by 0.06, but 20 others, in which more than five atoms move over 0.5 Å, by 0.18 (15%). Those tests were made before starts that rearrange the film were added at −1. With about twice the starts, that form's energy then stayed within 0.05 eV at 11 of 16 sites, fell at two, by up to 0.7 eV (about half of r²SCAN's gap), and rose at three, by up to 0.5. In cells eight times as large, 20 forms with two electrons trapped beside one H were relaxed again too. Five of the nine whose filled level lay over r²SCAN's conduction edge or within 0.3 eV of it gave them to the band, but none of 11 deeper ones. With their electrons kept, their levels moved by 0.05 eV (root mean square; 3% of r²SCAN's gap).", "lab_check": "Nothing that this method gives for defects in this film has been checked against measurements. Against six measured amorphous oxides with Sn or Mg, HSE06's gaps were on average 31% too narrow, and HISS's and DD-PBE0's 12 and 15% off (root mean squares). What follows is of the same method in oxides of In, Ga and Zn alone. We found no measured thermodynamic level or formation energy of this defect in an amorphous film, so those and their trends with composition are unchecked. In crystalline ZnO, r²SCAN makes H on an O site a shallow donor, as is observed. Five of hydrogen's harmonic wavenumbers in crystalline ZnO and In₂O₃ were 5.3% from measured ones in r²SCAN (root mean square, with the stretches' anharmonicity taken out), which just misses our bar of 5%. This defect's two were 8% low and 5% high. HSE06's gap of amorphous InGaZnO₄ is 21% under measured ones, and DD-PBE0's and HISS's are 8 to 9% over.", "cell": {"atoms": "In50 Y10 O90", "side_Å": 12.64, "film's_density_g/cm³": 6.63}, "site": "cell 2, site 88 (In3Y), an O that was chosen at random, apart from its cell's others", "that_O_in_the_perfect_film": {"its_metals_(and_how_many_O_each_has)": "In at 2.12 Å (5 O), In at 2.14 Å (6 O), Y at 2.23 Å (8 O), In at 2.26 Å (6 O)", "Bader_charge_e": -1.32, "electron's_potential_energy_over_the_mean_at_O_eV": 0.07, "atoms_within_3.5_Å_xyz": "O 0.00 0.00 0.00; In -0.73 -0.58 1.90; In 1.24 1.73 -0.17; Y -1.83 0.31 -1.24; In 0.17 -2.07 -0.87; O 0.65 -2.20 1.31; O 0.01 1.91 -1.97; O -2.50 0.67 1.06; O -0.24 -1.01 -2.62; O 2.60 0.55 1.20; O -2.02 -2.09 -0.49; O -0.46 2.92 1.08; O 0.24 0.72 3.19; O 2.36 -2.12 -1.15; In 2.73 -1.73 0.99"}, "cell's_gap_eV": {"r²SCAN": 1.57, "HSE06": 2.49, "DD-PBE0": 3.17, "HISS": 3.36, "HSE06, relaxed": 2.57}, "calculated_static_permittivity_in_the_correction": 16.1, "charges": [{"charge": "+1", "starting_structures": "28", "hydrogen_is": "H on metal", "hydrogen": [{"nearest_O_Å": 2.536, "its_metals": "In at 2.06 Å (4 O), In at 2.07 Å (5 O), Y at 2.36 Å (7 O)", "Bader_charge_e": -0.55}], "from_the_chosen_site_Å": 0.19, "film's_change": {"furthest_move": "O by 0.32 Å", "bonds_made": "1 In–O"}, "atoms_within_3.5_Å_xyz": "H 0.00 0.00 0.00; In -0.79 -0.72 1.76; In 1.20 1.66 -0.29; Y -1.88 0.14 -1.42; O 0.58 -2.24 1.03; In 0.12 -2.37 -1.10; O -2.45 0.49 0.87; O -0.08 1.70 -2.03; O 2.55 0.42 0.97; O -0.27 -1.12 -2.68; O -0.46 2.77 0.89; O -2.02 -2.22 -0.64; O 0.21 0.56 3.02; In 2.71 -1.86 0.81; O 2.77 1.05 -1.82", "H's_wavenumbers_cm⁻¹": [1113, 948, 758], "formation_energy_eV": {"r²SCAN": 3.33, "HSE06": 3.3, "DD-PBE0": 3.61, "HISS": 3.96, "HSE06, relaxed": 3.32}, "of_which_the_images'_correction_in_r²SCAN_eV": 0.09, "to_add_for_a_free_energy_eV": {"for its O, against 0.2 bar of O₂": {"100 °C": -0.4}, "for its H, against 0.05 bar of H₂": {"100 °C": 0.29}, "note": "Those two gases can't be in equilibrium together. In H₂, water sets a far lower potential for O, which wasn't calculated."}}, {"charge": "0", "starting_structures": "5, of which 3 gave electrons to the conduction band", "hydrogen_is": "H on metal", "hydrogen": [{"nearest_O_Å": 2.535, "its_metals": "In at 2.09 Å (4 O), In at 2.10 Å (5 O), Y at 2.38 Å (7 O)", "Bader_charge_e": -0.56}], "trapped_electrons": {"of_the_highest_filled_level": "In with 5 O has 18% (and gains 0.36 e), In with 4 O has 14% (and gains 0.28 e)", "closest_of_those_metals": "In–In at 3.05 Å, against 3.48 in the perfect film"}, "from_the_chosen_site_Å": 0.19, "film's_change": {"furthest_move": "O by 1.73 Å", "move_over_0.5_Å": "3 O and 1 In", "bonds_broken": "3 In–O and 1 Y–O", "bonds_made": "2 In–O and 1 Y–O"}, "trapped_electrons'_Kohn–Sham_level_eV": {"r²SCAN": -0.33, "HSE06": -0.81, "DD-PBE0": -1.46, "HISS": -1.34, "HSE06, relaxed": -0.84}, "formation_energy_eV": {"r²SCAN": 4.8, "HSE06": 4.75, "DD-PBE0": 4.76, "HISS": 5.27, "HSE06, relaxed": 4.72}}, {"charge": "−1", "starting_structures": "67, of which 45 gave electrons to the conduction band and 3 trapped their charge elsewhere in the film", "hydrogen_is": "H on metal", "hydrogen": [{"nearest_O_Å": 2.532, "its_metals": "In at 2.06 Å (4 O), In at 2.16 Å (5 O), Y at 2.34 Å (7 O)", "Bader_charge_e": -0.56}], "trapped_electrons": {"of_the_highest_filled_level": "In with 4 O has 17% (and gains 0.54 e), In with 5 O has 16% (and gains 0.55 e)", "closest_of_those_metals": "In–In at 2.78 Å, against 3.48 in the perfect film"}, "from_the_chosen_site_Å": 0.16, "film's_change": {"furthest_move": "O by 2.02 Å", "move_over_0.5_Å": "3 O and 1 In", "bonds_broken": "3 In–O and 1 Y–O", "bonds_made": "3 In–O and 1 Y–O"}, "atoms_within_3.5_Å_xyz": "H 0.00 0.00 0.00; In -0.69 -0.58 1.85; In 1.25 1.72 -0.37; Y -1.86 0.18 -1.41; O 0.58 -2.20 1.11; In 0.13 -2.31 -1.03; O -2.41 0.55 0.93; O -0.06 1.71 -2.07; O 2.58 0.44 0.86; O -0.30 -1.11 -2.64; O -0.38 2.79 0.78; O -2.01 -2.17 -0.58; O 0.44 0.74 2.98; In 2.71 -1.79 0.87; O 2.32 -2.26 -1.23", "H's_wavenumbers_cm⁻¹": [1089, 932, 761], "trapped_electrons'_Kohn–Sham_level_eV": {"r²SCAN": -0.38, "HSE06": -0.91, "DD-PBE0": -1.56, "HISS": -1.4, "HSE06, relaxed": -1.05}, "formation_energy_eV": {"r²SCAN": 4.74, "HSE06": 4.42, "DD-PBE0": 4.12, "HISS": 4.55, "HSE06, relaxed": 4.36}, "of_which_the_images'_correction_in_r²SCAN_eV": 0.03, "to_add_for_a_free_energy_eV": {"for its O, against 0.2 bar of O₂": {"100 °C": -0.4}, "for its H, against 0.05 bar of H₂": {"100 °C": 0.29}, "note": "Those two gases can't be in equilibrium together. In H₂, water sets a far lower potential for O, which wasn't calculated."}}], "level_(+1/−1)_from_the_conduction_edge_eV": {"r²SCAN": 0.7, "HSE06": 0.56, "DD-PBE0": 0.25, "HISS": 0.3, "HSE06, relaxed": 0.52}, "stable_charge_at_the_conduction_edge,_before_any_hop": {"r²SCAN": "+1", "HSE06": "+1", "DD-PBE0": "+1", "HISS": "+1", "HSE06, relaxed": "+1"}, "those_methods_agree_on_it": true, "notes": ["At charge 0, in r²SCAN, the highest filled level lies over the conduction edge or within 0.6 eV of it, so in a larger cell the band may take its electrons.", "At charge −1, a start whose charge was trapped further off, and so doesn't count as this defect's, lay 0.2 eV lower in the search."], "note_on_the_runs": "A run of rough relaxations has up to four, with the time of all and the steps of the longest.", "run_times": ["rough r²SCAN relaxations of a search, in our DFT code, 40 runs (150 atoms): 77 to 1,007 s each on 4 vCPUs (AMD EPYC, Intel Xeon).", "relaxations with a learned potential, and not DFT, 2 runs (150 atoms): 3 to 7 s each on one shared H100.", "r²SCAN relaxation and single point, in our DFT code, 4 runs (150 atoms): 238 to 1,495 s each on 8 vCPUs (AMD EPYC, Intel Xeon).", "single points in HSE06, DD-PBE0, HISS, with the search for lower states, in our DFT code, 4 runs (150 atoms): 920 to 4,958 s each on 16 vCPUs (AMD EPYC, Intel Xeon).", "HSE06 relaxation and single point, in our DFT code, 4 runs (150 atoms): 506 to 2,404 s each on 16 vCPUs (AMD EPYC, Intel Xeon).", "r²SCAN force constants by finite differences, in our DFT code, 3 runs (150 atoms): 185 to 394 s each on 8 vCPUs (AMD EPYC, Intel Xeon).", "the molecule O₂ in each method, in our DFT code (2 atoms): 44 s on one H200.", "the molecule H₂ in each method, in our DFT code (2 atoms): 56 s on one H200.", "single points in r²SCAN, HSE06, DD-PBE0, HISS, with the search for lower states, in our DFT code (150 atoms): 1,743 s on 32 vCPUs (AMD EPYC).", "single points in HSE06, with the search for lower states, in our DFT code (150 atoms): 34 s on one H100."]}